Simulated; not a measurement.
{"material": "amorphous CaO on GaAs", "family": "amorphous insulators on silicon, germanium and other cubic channels", "design": {"channel": "GaAs", "host": "Ca", "guest": null, "share": 0.1, "nitrogen": 0}, "what": "one periodic stack of amorphous CaO and GaAs(001), with two interfaces", "formula": "Ca71Ga48As40O83", "method": "A stack is periodic, with two abrupt interfaces on GaAs(001), and has no native oxide, interlayer, hydrogen or fixed charge. Both of the channel's faces end in Ga. The insulator has just enough extra anions to take the electrons of the faces' cut bonds. The insulator was melted and quenched between the faces by the learned potential PET-MAD, with every mass set to 25 u, under restraints that keep the channel whole, its back bonds free of anions, the anions apart and the film unpolarised. Then r²SCAN relaxed it for up to about eight steps at one k-point, with the channel's inner planes held, and lined up the two sides by the potentials at their atoms. The insulator's edges are medians over 6 cells of the glass alone, which PET-MAD quenched and r²SCAN relaxed. They are from PBE0 with 1/ε∞ of exact exchange, in one snapshot of PET-MAD's zero-point and 300 K vibrations. The channel's edges are HSE06's at r²SCAN's lattice, with the valence edge raised as spin–orbit coupling raises r²SCAN's. The code is our DFT code, but for the channel's lattice and spin–orbit shift and the glass's ε∞, which are VASP's.", "check_against_measurements": {"summary": "This method failed its check, against internal photoemission from one group on 12 channels and photoemission from seven groups on silicon. Between channels, a change in the insulator's conduction edge over the channel's valence edge was 0.68 eV off (root mean square), where 0.5 was allowed and predicting no change gives 0.70. A change of insulator was 0.69 eV off for electrons, against 0.64, and 0.87 for holes, against 0.92. Without silica, both were about twice as far off as predicting no change. Against internal photoemission, the conduction edges of insulators other than silica lay 0.5 eV too low on silicon, on average, and 0.5 eV too high on germanium. Barriers for holes were 0.7 eV too high on average, and Al₂O₃'s and HfO₂'s on silicon 0.9 to 2.3 eV too high. Nine of the alloy channels weren't compared, SiGe among them. The channel's gap, which the barrier for electrons subtracts, is unchecked, as are the density, the permittivity and the bonds.", "properties": {}}, "caveats": ["The potential feels no long-range field, and it sets where the ions near the interface end up, and so the interface's dipole. Melting eight pairs again in r²SCAN moved their mean barriers by up to 0.7 eV, and the standard errors leave that out.", "A stack has a gap if r²SCAN gives it over 0.3 eV at its one k-point. The others are averaged in, and the mean is unsound if they are the majority.", "By our own rule, a cell is partly crystallised if its cations' strongest Bragg peak is over half a perfect crystal's. Glassy ones have 0.15 to 0.4 of it, and some lie between.", "The hybrid's gaps of these glasses can miss those of real films by about 2 eV either way. Silica's is 9.9 eV against a measured 8.9 (Afanas'ev and Stesmans, 2000)."], "this_stack": {"electron_barrier_ev": 1.609, "hole_barrier_ev": 1.928, "r2scan_gap_at_one_k_point_ev": 1.765}, "mean_of_all_stacks": {"electron_barrier_ev": 1.295, "hole_barrier_ev": 2.241, "percent_with_a_gap": 100.0}, "partly_crystallised": false, "strongest_bragg_peak_of_the_cations": 0.217, "mean_atom_of_the_channel_faces": {"bonds_to_insulator_anions": 2.0, "bonds_to_insulator_cations": 0.125, "bonds_along_the_face": 0.0, "share_with_under_four_bonds": 0.0}, "largest_force_left_ev_angstrom": 0.041, "quench_ps": 13.8, "structure_from_learned_potential": {"lattice_angstrom": [[11.336, 0.0, 0.0], [0.0, 11.336, 0.0], [0.0, 0.0, 38.629]], "sites_fractional": [["Ga", 0.994, 0.9659, 0.3756], ["Ga", 0.2616, 0.2586, 0.3647], ["Ga", 0.023, 0.5335, 0.3715], ["Ga", 0.2498, 0.7348, 0.3684], ["Ga", 0.5319, 0.0413, 0.3661], ["Ga", 0.7478, 0.249, 0.3595], ["Ga", 0.4766, 0.4766, 0.3733], ["Ga", 0.7645, 0.7651, 0.3692], ["As", 0.1237, 0.384, 0.3336], ["As", 0.3797, 0.1281, 0.3286], ["As", 0.1321, 0.8751, 0.3329], ["As", 0.3828, 0.6195, 0.3329], ["As", 0.6202, 0.384, 0.3294], ["As", 0.8927, 0.1186, 0.3341], ["As", 0.6279, 0.8804, 0.3326], ["As", 0.8778, 0.6284, 0.3315], ["Ga", 0.0044, 0.2524, 0.2953], ["Ga", 0.2516, 0.0004, 0.2938], ["Ga", 0.0021, 0.7522, 0.2943], ["Ga", 0.2507, 0.5008, 0.2945], ["Ga", 0.5024, 0.2543, 0.2923], ["Ga", 0.7559, 0.0029, 0.295], ["Ga", 0.5047, 0.7524, 0.2949], ["Ga", 0.7533, 0.5046, 0.2938], ["As", 0.125, 0.125, 0.2568], ["As", 0.375, 0.375, 0.2568], ["As", 0.125, 0.625, 0.2568], ["As", 0.375, 0.875, 0.2568], ["As", 0.625, 0.125, 0.2568], ["As", 0.875, 0.375, 0.2568], ["As", 0.625, 0.625, 0.2568], ["As", 0.875, 0.875, 0.2568], ["Ga", 0.0, 0.0, 0.2201], ["Ga", 0.25, 0.25, 0.2201], ["Ga", 0.0, 0.5, 0.2201], ["Ga", 0.25, 0.75, 0.2201], ["Ga", 0.5, 0.0, 0.2201], ["Ga", 0.75, 0.25, 0.2201], ["Ga", 0.5, 0.5, 0.2201], ["Ga", 0.75, 0.75, 0.2201], ["As", 0.125, 0.375, 0.1834], ["As", 0.375, 0.125, 0.1834], ["As", 0.125, 0.875, 0.1834], ["As", 0.375, 0.625, 0.1834], ["As", 0.625, 0.375, 0.1834], ["As", 0.875, 0.125, 0.1834], ["As", 0.625, 0.875, 0.1834], ["As", 0.875, 0.625, 0.1834], ["Ga", 0.0, 0.25, 0.1467], ["Ga", 0.25, 0.0, 0.1467], ["Ga", 0.0, 0.75, 0.1467], ["Ga", 0.25, 0.5, 0.1467], ["Ga", 0.5, 0.25, 0.1467], ["Ga", 0.75, 0.0, 0.1467], ["Ga", 0.5, 0.75, 0.1467], ["Ga", 0.75, 0.5, 0.1467], ["As", 0.125, 0.125, 0.1101], ["As", 0.375, 0.375, 0.1101], ["As", 0.125, 0.625, 0.1101], ["As", 0.375, 0.875, 0.1101], ["As", 0.625, 0.125, 0.1101], ["As", 0.875, 0.375, 0.1101], ["As", 0.625, 0.625, 0.1101], ["As", 0.875, 0.875, 0.1101], ["Ga", 0.0039, 0.9942, 0.0729], ["Ga", 0.2476, 0.2523, 0.0744], ["Ga", 0.9918, 0.5032, 0.0722], ["Ga", 0.2515, 0.7495, 0.0717], ["Ga", 0.498, 0.9988, 0.0736], ["Ga", 0.7509, 0.2512, 0.0738], ["Ga", 0.4963, 0.5023, 0.0722], ["Ga", 0.751, 0.7492, 0.0736], ["As", 0.1131, 0.3679, 0.0375], ["As", 0.3673, 0.1238, 0.0388], ["As", 0.13, 0.8728, 0.0334], ["As", 0.3682, 0.6216, 0.0312], ["As", 0.6247, 0.3762, 0.0369], ["As", 0.8746, 0.12, 0.0382], ["As", 0.6209, 0.866, 0.037], ["As", 0.8678, 0.6321, 0.0327], ["Ga", 0.0136, 0.2187, 0.9998], ["Ga", 0.2377, 0.0178, 0.9975], ["Ga", 0.0201, 0.7406, 0.9949], ["Ga", 0.211, 0.5073, 0.9997], ["Ga", 0.5103, 0.23, 0.0049], ["Ga", 0.732, 0.0131, 0.0037], ["Ga", 0.5146, 0.731, 0.9956], ["Ga", 0.722, 0.5146, 0.9972], ["Ca", 0.4274, 0.4566, 0.948], ["Ca", 0.9458, 0.7369, 0.8967], ["O", 0.2994, 0.0996, 0.5827], ["O", 0.1008, 0.316, 0.5838], ["O", 0.383, 0.5859, 0.9077], ["O", 0.5379, 0.2996, 0.8355], ["O", 0.3127, 0.4332, 0.6429], ["Ca", 0.9899, 0.4575, 0.9539], ["O", 0.0787, 0.6634, 0.4717], ["Ca", 0.5181, 0.8106, 0.4126], ["Ca", 0.1077, 0.4909, 0.6465], ["O", 0.9138, 0.0033, 0.8852], ["Ca", 0.329, 0.4334, 0.5142], ["O", 0.995, 0.5399, 0.901], ["O", 0.7719, 0.3234, 0.4018], ["Ca", 0.1838, 0.7652, 0.6723], ["Ca", 0.8349, 0.7677, 0.6931], ["O", 0.9184, 0.7207, 0.836], ["O", 0.2151, 0.4828, 0.8425], ["Ca", 0.7465, 0.5506, 0.633], ["Ca", 0.2707, 0.9913, 0.4132], ["Ca", 0.6529, 0.8921, 0.5327], ["O", 0.3578, 0.3384, 0.9016], ["O", 0.4703, 0.0018, 0.4083], ["O", 0.3168, 0.7824, 0.4098], ["Ca", 0.8561, 0.2625, 0.6801], ["Ca", 0.0179, 0.448, 0.4639], ["Ca", 0.1893, 0.6684, 0.5202], ["O", 0.6158, 0.5486, 0.8683], ["O", 0.538, 0.8161, 0.9561], ["O", 0.0316, 0.7022, 0.5526], ["Ca", 0.9651, 0.0099, 0.9426], ["Ca", 0.006, 0.744, 0.4248], ["Ca", 0.4254, 0.7998, 0.5142], ["O", 0.096, 0.6054, 0.982], ["Ca", 0.5141, 0.5391, 0.5601], ["O", 0.5503, 0.8264, 0.4691], ["O", 0.5463, 0.5623, 0.6156], ["Ca", 0.11, 0.1245, 0.6013], ["O", 0.7117, 0.3436, 0.7653], ["Ca", 0.5118, 0.1403, 0.567], ["O", 0.6112, 0.0543, 0.7664], ["Ca", 0.3621, 0.0444, 0.6358], ["O", 0.8448, 0.5929, 0.7205], ["O", 0.6484, 0.1396, 0.3823], ["Ca", 0.0082, 0.5289, 0.839], ["O", 0.8296, 0.2274, 0.5509], ["Ca", 0.5798, 0.2905, 0.4169], ["O", 0.9364, 0.2505, 0.469], ["O", 0.6817, 0.6302, 0.7884], ["O", 0.0225, 0.3673, 0.683], ["O", 0.0319, 0.9409, 0.5932], ["O", 0.9602, 0.8042, 0.9548], ["O", 0.1404, 0.6356, 0.3891], ["Ca", 0.507, 0.01, 0.9494], ["Ca", 0.2154, 0.8445, 0.5909], ["O", 0.3858, 0.3443, 0.388], ["O", 0.6867, 0.7, 0.4058], ["O", 0.7466, 0.7497, 0.9038], ["Ca", 0.8009, 0.0529, 0.7391], ["Ca", 0.2808, 0.2238, 0.9435], ["O", 0.0002, 0.8223, 0.6706], ["O", 0.1842, 0.5937, 0.698], ["O", 0.6973, 0.9032, 0.8328], ["Ca", 0.8896, 0.942, 0.8264], ["O", 0.7435, 0.522, 0.4791], ["O", 0.9503, 0.5375, 0.4136], ["O", 0.8131, 0.8544, 0.7525], ["Ca", 0.718, 0.7043, 0.8434], ["Ca", 0.5134, 0.0394, 0.4675], ["Ca", 0.8422, 0.0359, 0.5757], ["O", 0.8803, 0.8578, 0.3889], ["Ca", 0.7651, 0.323, 0.5001], ["O", 0.79, 0.4561, 0.958], ["O", 0.6485, 0.1991, 0.4631], ["Ca", 0.7535, 0.7789, 0.9603], ["Ca", 0.3118, 0.3162, 0.5938], ["Ca", 0.8748, 0.2082, 0.8674], ["O", 0.7001, 0.1423, 0.6956], ["Ca", 0.0295, 0.5046, 0.7227], ["O", 0.6245, 0.1245, 0.9901], ["Ca", 0.6721, 0.509, 0.7358], ["O", 0.8446, 0.1334, 0.814], ["O", 0.4875, 0.1979, 0.6263], ["Ca", 0.2566, 0.6035, 0.4429], ["Ca", 0.3077, 0.2751, 0.4394], ["O", 0.7323, 0.2729, 0.9017], ["O", 0.6043, 0.6051, 0.9761], ["O", 0.3723, 0.8323, 0.6296], ["O", 0.4534, 0.338, 0.5498], ["Ca", 0.5283, 0.3818, 0.6469], ["Ca", 0.0098, 0.2613, 0.5292], ["Ca", 0.0317, 0.898, 0.5336], ["Ca", 0.9586, 0.7459, 0.6118], ["O", 0.9789, 0.4619, 0.5214], ["O", 0.2288, 0.4198, 0.9596], ["Ca", 0.7582, 0.516, 0.4176], ["Ca", 0.6662, 0.4348, 0.818], ["O", 0.1809, 0.0864, 0.6569], ["O", 0.3183, 0.027, 0.9577], ["Ca", 0.5815, 0.2305, 0.7325], ["Ca", 0.8875, 0.3103, 0.7865], ["Ca", 0.4196, 0.458, 0.859], ["Ca", 0.6755, 0.1366, 0.6374], ["O", 0.2436, 0.8502, 0.5331], ["Ca", 0.1993, 0.4091, 0.789], ["O", 0.8905, 0.1423, 0.6281], ["Ca", 0.6362, 0.1225, 0.8175], ["O", 0.5261, 0.4138, 0.7067], ["O", 0.651, 0.9969, 0.59], ["O", 0.1551, 0.6766, 0.6217], ["O", 0.4848, 0.0057, 0.5233], ["O", 0.3052, 0.0964, 0.4648], ["O", 0.9307, 0.5261, 0.6125], ["O", 0.7747, 0.9791, 0.9583], ["O", 0.0894, 0.0849, 0.517], ["O", 0.3863, 0.609, 0.4903], ["O", 0.9482, 0.255, 0.9576], ["O", 0.5578, 0.7318, 0.5531], ["Ca", 0.0904, 0.1177, 0.4601], ["Ca", 0.7176, 0.9523, 0.8922], ["Ca", 0.0732, 0.5169, 0.5712], ["Ca", 0.5428, 0.6868, 0.9093], ["O", 0.5551, 0.0487, 0.8962], ["O", 0.2892, 0.5408, 0.5622], ["Ca", 0.995, 0.0134, 0.6628], ["Ca", 0.1342, 0.2182, 0.7017], ["O", 0.4716, 0.2694, 0.9608], ["Ca", 0.8113, 0.1613, 0.4325], ["O", 0.0151, 0.4737, 0.7816], ["Ca", 0.3452, 0.6128, 0.6173], ["Ca", 0.5343, 0.237, 0.8912], ["Ca", 0.8816, 0.3247, 0.6006], ["Ca", 0.3282, 0.4563, 0.7019], ["Ca", 0.6392, 0.8622, 0.7776], ["O", 0.2152, 0.4147, 0.4658], ["Ca", 0.8932, 0.6441, 0.5146], ["Ca", 0.5836, 0.7979, 0.6102], ["O", 0.5399, 0.495, 0.4172], ["O", 0.0604, 0.9697, 0.4196], ["O", 0.2333, 0.3389, 0.7384], ["Ca", 0.8692, 0.6738, 0.7737], ["O", 0.7277, 0.349, 0.6393], ["O", 0.8546, 0.3945, 0.8414], ["O", 0.9626, 0.1264, 0.7139], ["Ca", 0.5766, 0.6222, 0.4663], ["Ca", 0.2093, 0.4993, 0.9009], ["O", 0.1982, 0.1823, 0.402], ["Ca", 0.7767, 0.4658, 0.8952], ["O", 0.755, 0.7455, 0.6399], ["Ca", 0.75, 0.2532, 0.9566], ["Ca", 0.2836, 0.0472, 0.5244], ["O", 0.8412, 0.8731, 0.5317], ["O", 0.1121, 0.1076, 0.9807]]}, "structure_after_r2scan": {"lattice_angstrom": [[11.336, 0.0, 0.0], [0.0, 11.336, 0.0], [0.0, 0.0, 38.629]], "sites_fractional": [["Ga", 0.9911, 0.9689, 0.375], ["Ga", 0.2621, 0.2587, 0.3638], ["Ga", 0.0205, 0.5346, 0.3708], ["Ga", 0.2472, 0.7364, 0.3671], ["Ga", 0.5282, 0.0413, 0.366], ["Ga", 0.745, 0.2493, 0.3595], ["Ga", 0.4755, 0.4767, 0.3731], ["Ga", 0.7622, 0.7654, 0.368], ["As", 0.1228, 0.3843, 0.3333], ["As", 0.3789, 0.1282, 0.3278], ["As", 0.1303, 0.8774, 0.3322], ["As", 0.3815, 0.6194, 0.3324], ["As", 0.6192, 0.3847, 0.3289], ["As", 0.8904, 0.1201, 0.3338], ["As", 0.6257, 0.8817, 0.3318], ["As", 0.8762, 0.6282, 0.3306], ["Ga", 0.0041, 0.2525, 0.2953], ["Ga", 0.2513, 0.0003, 0.2936], ["Ga", 0.002, 0.7524, 0.2944], ["Ga", 0.2501, 0.5003, 0.2945], ["Ga", 0.5025, 0.2541, 0.2923], ["Ga", 0.7554, 0.0033, 0.2951], ["Ga", 0.5038, 0.7519, 0.295], ["Ga", 0.7529, 0.5039, 0.2936], ["As", 0.125, 0.125, 0.2568], ["As", 0.375, 0.375, 0.2568], ["As", 0.125, 0.625, 0.2568], ["As", 0.375, 0.875, 0.2568], ["As", 0.625, 0.125, 0.2568], ["As", 0.875, 0.375, 0.2568], ["As", 0.625, 0.625, 0.2568], ["As", 0.875, 0.875, 0.2568], ["Ga", 0.0, 0.0, 0.2201], ["Ga", 0.25, 0.25, 0.2201], ["Ga", 0.0, 0.5, 0.2201], ["Ga", 0.25, 0.75, 0.2201], ["Ga", 0.5, 0.0, 0.2201], ["Ga", 0.75, 0.25, 0.2201], ["Ga", 0.5, 0.5, 0.2201], ["Ga", 0.75, 0.75, 0.2201], ["As", 0.125, 0.375, 0.1834], ["As", 0.375, 0.125, 0.1834], ["As", 0.125, 0.875, 0.1834], ["As", 0.375, 0.625, 0.1834], ["As", 0.625, 0.375, 0.1834], ["As", 0.875, 0.125, 0.1834], ["As", 0.625, 0.875, 0.1834], ["As", 0.875, 0.625, 0.1834], ["Ga", 0.0, 0.25, 0.1467], ["Ga", 0.25, 0.0, 0.1467], ["Ga", 0.0, 0.75, 0.1467], ["Ga", 0.25, 0.5, 0.1467], ["Ga", 0.5, 0.25, 0.1467], ["Ga", 0.75, 0.0, 0.1467], ["Ga", 0.5, 0.75, 0.1467], ["Ga", 0.75, 0.5, 0.1467], ["As", 0.125, 0.125, 0.1101], ["As", 0.375, 0.375, 0.1101], ["As", 0.125, 0.625, 0.1101], ["As", 0.375, 0.875, 0.1101], ["As", 0.625, 0.125, 0.1101], ["As", 0.875, 0.375, 0.1101], ["As", 0.625, 0.625, 0.1101], ["As", 0.875, 0.875, 0.1101], ["Ga", 0.0039, 0.9947, 0.0727], ["Ga", 0.2478, 0.2521, 0.0743], ["Ga", 0.992, 0.5029, 0.0722], ["Ga", 0.2513, 0.7491, 0.0716], ["Ga", 0.4977, 0.9992, 0.0735], ["Ga", 0.751, 0.2509, 0.0736], ["Ga", 0.4964, 0.5024, 0.072], ["Ga", 0.7506, 0.7496, 0.0734], ["As", 0.1127, 0.3672, 0.0374], ["As", 0.3672, 0.1235, 0.0382], ["As", 0.1297, 0.8733, 0.0333], ["As", 0.369, 0.6212, 0.031], ["As", 0.6242, 0.3753, 0.0365], ["As", 0.8746, 0.1202, 0.0375], ["As", 0.6205, 0.8669, 0.0367], ["As", 0.8677, 0.6313, 0.0327], ["Ga", 0.0147, 0.219, 0.9989], ["Ga", 0.238, 0.017, 0.9968], ["Ga", 0.0194, 0.7396, 0.9951], ["Ga", 0.2102, 0.5077, 0.9999], ["Ga", 0.5108, 0.2286, 0.0039], ["Ga", 0.7312, 0.0128, 0.0028], ["Ga", 0.5152, 0.7319, 0.9953], ["Ga", 0.7215, 0.5145, 0.9971], ["Ca", 0.4231, 0.4542, 0.948], ["Ca", 0.9465, 0.7359, 0.8968], ["O", 0.2974, 0.1115, 0.5811], ["O", 0.095, 0.3227, 0.587], ["O", 0.3833, 0.5817, 0.9067], ["O", 0.538, 0.2948, 0.8366], ["O", 0.313, 0.4278, 0.6434], ["Ca", 0.9909, 0.4597, 0.9544], ["O", 0.0801, 0.6647, 0.4697], ["Ca", 0.516, 0.8112, 0.4125], ["Ca", 0.1062, 0.4745, 0.646], ["O", 0.9131, 0.9982, 0.8854], ["Ca", 0.3306, 0.4376, 0.514], ["O", 0.9944, 0.5391, 0.9007], ["O", 0.7686, 0.3238, 0.4016], ["Ca", 0.178, 0.7542, 0.6719], ["Ca", 0.8305, 0.7722, 0.6944], ["O", 0.9156, 0.7168, 0.8358], ["O", 0.2133, 0.4792, 0.8417], ["Ca", 0.7435, 0.5485, 0.6387], ["Ca", 0.2657, 0.9917, 0.4137], ["Ca", 0.6536, 0.8925, 0.5334], ["O", 0.3517, 0.3351, 0.9012], ["O", 0.4664, 0.0026, 0.4081], ["O", 0.3144, 0.7842, 0.4081], ["Ca", 0.8512, 0.2543, 0.6811], ["Ca", 0.0154, 0.4543, 0.4645], ["Ca", 0.1856, 0.6673, 0.5186], ["O", 0.6166, 0.5428, 0.8688], ["O", 0.538, 0.8159, 0.9554], ["O", 0.0355, 0.7084, 0.554], ["Ca", 0.9662, 0.0058, 0.943], ["Ca", 0.0025, 0.7452, 0.4236], ["Ca", 0.4237, 0.8006, 0.5153], ["O", 0.0982, 0.6071, 0.9816], ["Ca", 0.5176, 0.5378, 0.5619], ["O", 0.5451, 0.8285, 0.4688], ["O", 0.5461, 0.5639, 0.6174], ["Ca", 0.1076, 0.1257, 0.6], ["O", 0.7138, 0.3422, 0.7655], ["Ca", 0.5105, 0.1421, 0.567], ["O", 0.6087, 0.0501, 0.7683], ["Ca", 0.3541, 0.0397, 0.6332], ["O", 0.8364, 0.5935, 0.7192], ["O", 0.6441, 0.1408, 0.3812], ["Ca", 0.007, 0.5272, 0.8391], ["O", 0.827, 0.2332, 0.5514], ["Ca", 0.576, 0.2901, 0.4168], ["O", 0.934, 0.2548, 0.4702], ["O", 0.6785, 0.6275, 0.7888], ["O", 0.017, 0.36, 0.6837], ["O", 0.0239, 0.9409, 0.5935], ["O", 0.96, 0.8022, 0.9547], ["O", 0.1372, 0.6373, 0.3873], ["Ca", 0.5058, 0.0093, 0.9482], ["Ca", 0.1981, 0.8237, 0.5894], ["O", 0.3839, 0.3452, 0.3872], ["O", 0.6854, 0.7019, 0.4046], ["O", 0.7473, 0.7451, 0.904], ["Ca", 0.7993, 0.0516, 0.7412], ["Ca", 0.2766, 0.2227, 0.9441], ["O", 0.9969, 0.8166, 0.6699], ["O", 0.1798, 0.5844, 0.6985], ["O", 0.6955, 0.8985, 0.8335], ["Ca", 0.8872, 0.9371, 0.8267], ["O", 0.7419, 0.5215, 0.4791], ["O", 0.9477, 0.5378, 0.4127], ["O", 0.8115, 0.8527, 0.7538], ["Ca", 0.7157, 0.7001, 0.8441], ["Ca", 0.5088, 0.0397, 0.468], ["Ca", 0.84, 0.0438, 0.5773], ["O", 0.8814, 0.8559, 0.3861], ["Ca", 0.7585, 0.3241, 0.5009], ["O", 0.7907, 0.457, 0.9579], ["O", 0.6455, 0.2004, 0.4631], ["Ca", 0.7547, 0.7753, 0.9609], ["Ca", 0.3111, 0.3161, 0.5937], ["Ca", 0.8726, 0.2036, 0.8681], ["O", 0.6949, 0.1371, 0.6972], ["Ca", 0.0192, 0.5023, 0.7219], ["O", 0.6245, 0.1241, 0.9884], ["Ca", 0.6668, 0.5067, 0.7371], ["O", 0.8418, 0.1291, 0.8145], ["O", 0.4851, 0.1933, 0.6261], ["Ca", 0.2556, 0.6053, 0.4418], ["Ca", 0.3, 0.2755, 0.4389], ["O", 0.7324, 0.2721, 0.9024], ["O", 0.6049, 0.6063, 0.9758], ["O", 0.3593, 0.8252, 0.6279], ["O", 0.4566, 0.3414, 0.5493], ["Ca", 0.5248, 0.3771, 0.6482], ["Ca", 0.0076, 0.2707, 0.5303], ["Ca", 0.0262, 0.9005, 0.5342], ["Ca", 0.9475, 0.7405, 0.614], ["O", 0.9861, 0.4707, 0.5218], ["O", 0.2277, 0.4203, 0.9597], ["Ca", 0.7546, 0.5172, 0.418], ["Ca", 0.6659, 0.4287, 0.8191], ["O", 0.1763, 0.0873, 0.6551], ["O", 0.3167, 0.0247, 0.9565], ["Ca", 0.5798, 0.2265, 0.7349], ["Ca", 0.8869, 0.3073, 0.7879], ["Ca", 0.417, 0.4534, 0.8588], ["Ca", 0.6697, 0.1325, 0.6391], ["O", 0.2386, 0.8512, 0.5319], ["Ca", 0.1954, 0.4107, 0.7876], ["O", 0.8826, 0.1412, 0.6281], ["Ca", 0.6296, 0.1118, 0.8208], ["O", 0.5224, 0.4097, 0.708], ["O", 0.6516, 0.9953, 0.5891], ["O", 0.1471, 0.6608, 0.6222], ["O", 0.482, 0.0056, 0.5235], ["O", 0.2979, 0.0975, 0.4649], ["O", 0.9199, 0.5272, 0.613], ["O", 0.7752, 0.9757, 0.9578], ["O", 0.0839, 0.0898, 0.5193], ["O", 0.3826, 0.6131, 0.4891], ["O", 0.9516, 0.2582, 0.9567], ["O", 0.5605, 0.7296, 0.5529], ["Ca", 0.0837, 0.117, 0.4624], ["Ca", 0.7182, 0.947, 0.8934], ["Ca", 0.0712, 0.5237, 0.5732], ["Ca", 0.5455, 0.6788, 0.9108], ["O", 0.5579, 0.0489, 0.8945], ["O", 0.2908, 0.5449, 0.5621], ["Ca", 0.9926, 0.0084, 0.6607], ["Ca", 0.1295, 0.2096, 0.7021], ["O", 0.4695, 0.2669, 0.9597], ["Ca", 0.8105, 0.1655, 0.4336], ["O", 0.0103, 0.474, 0.781], ["Ca", 0.3429, 0.6091, 0.6187], ["Ca", 0.534, 0.2375, 0.8926], ["Ca", 0.8755, 0.3271, 0.6022], ["Ca", 0.3243, 0.4473, 0.7027], ["Ca", 0.6365, 0.8586, 0.7785], ["O", 0.214, 0.4179, 0.4658], ["Ca", 0.8899, 0.6519, 0.5161], ["Ca", 0.5826, 0.7907, 0.6104], ["O", 0.5388, 0.4965, 0.4167], ["O", 0.0538, 0.9739, 0.4193], ["O", 0.2308, 0.3286, 0.7387], ["Ca", 0.8661, 0.6702, 0.7741], ["O", 0.7231, 0.346, 0.6414], ["O", 0.8558, 0.3903, 0.842], ["O", 0.959, 0.1149, 0.7123], ["Ca", 0.5748, 0.625, 0.4677], ["Ca", 0.2081, 0.4952, 0.9004], ["O", 0.1974, 0.1803, 0.4002], ["Ca", 0.7797, 0.4637, 0.8957], ["O", 0.752, 0.7466, 0.6408], ["Ca", 0.753, 0.2547, 0.9574], ["Ca", 0.28, 0.047, 0.525], ["O", 0.8397, 0.8573, 0.5267], ["O", 0.1134, 0.1079, 0.9798]]}, "definitions": "The barrier for holes is the channel's valence edge less the insulator's, and that for electrons is the insulator's conduction edge less the channel's. By our own rule, the glass's valence edge passes over one filled level for every 20 anions, which in oxides usually puts it 0.2 to 0.7 eV under the highest, and with nitrogen can put it further. Its conduction edge passes over up to as many empty levels that are spread over fewer than ten atoms.", "run_times": ["r²SCAN and HSE06 on the channel's crystal in our DFT code (8 atoms): 46 s on 16 vCPUs (Intel Xeon).", "melt, quench and vibrations of the glass with PET-MAD, 6 runs (112 atoms): 1,870 to 2,284 s each on 4 vCPUs (AMD EPYC).", "r²SCAN relaxation of the glass in our DFT code, 6 runs (112 atoms): 133 to 741 s each on 16 vCPUs (AMD EPYC).", "levels of the glass in our DFT code, once with HSE06 and twice with dielectric-dependent PBE0, 6 runs (112 atoms): 326 to 710 s each on 16 vCPUs (AMD EPYC, Intel Xeon).", "melt and quench of the insulator on the channel with PET-MAD, 10 runs (242 atoms): 567 to 1,224 s each on 16 vCPUs (AMD EPYC, Intel Xeon).", "r²SCAN relaxation of the stack in our DFT code, 10 runs (242 atoms): 323 to 1,012 s each on 16 vCPUs (AMD EPYC, Intel Xeon)."]}